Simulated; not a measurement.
{"formula": "Ti3P", "space_group": "P4_2/n", "property": "magnetic moments under pressure", "method": {"name": "r²SCAN, from cells of slightly less and more volume with the shape and atoms relaxed, at 0 K", "program": "dft", "known_error": "In our tests of r²SCAN on three strongly magnetic metals, the net moment's fall with pressure was within 12% of the measured one in two of them, but three times too small in YFe₂, and in 29 crystals whose d ln m/d ln V was 1 or more, another meta-GGA found no magnetic order in half, and typically differed by a factor of two in the rest."}, "caution": "The crystal's structure or ground state is in some doubt; see the notes after the results.", "structure": {"origin_choice": 2, "cell": {"a": 9.935, "c": 4.981}, "sites": [["Ti", "8g", 0.0338, 0.5695, 0.2393], ["Ti", "8g", 0.1103, 0.2211, 0.0317], ["Ti", "8g", 0.1425, 0.6665, 0.7141], ["P", "8g", 0.0437, 0.2082, 0.5367]], "relaxed_in": "r²SCAN", "starting_structure": "a calculated one from the Materials Project"}, "values": {"log_moment_slope_with_log_volume": 8.24, "hydrostatic_bulk_modulus_GPa": 150}, "ground_state": {"method": "r²SCAN", "program": "dft", "energy_above_hull_meV_per_atom": 0, "magnetic_order": "antiferromagnetic"}, "notes_on_the_results": {"notes": ["With 2% less and more volume (steps of 0.02 in ln V), and the shape and atoms relaxed, in the same magnetic order, the pressure changes by +3.11 and −2.88 GPa, which is a bulk modulus of 150 GPa. Each 1% of volume changes a by 0.32% and c by 0.35%.", "The integral of the spin density's size, which is 0.19 μB per atom, changes by −17.24% when squeezed and by +15.72% when stretched, so d ln m/d ln V is 8.24.", "The remaining notes are on the crystal's structure and ground state.", "Only some starts reach its moments, and DFT often gives such a metal moments that the real one lacks, so this one's may not be real."]}, "run_times": {"this_property": ["r²SCAN relaxation in a fixed cell, 5 runs (32 atoms, 180 k-points, spin-polarised): from 3.5 min (2 steps) to 5.8 min (4 steps) on 16 vCPUs (AMD EPYC), summing to 21 min."]}}